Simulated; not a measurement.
{"formula": "Rb3CuGe4", "space_group": "Pmmn", "property": "spin–orbit splittings at the band edges", "method": {"name": "r²SCAN with spin–orbit coupling", "program": "dft", "known_error": "In our tests on 11 semiconductors with no atom heavier than tellurium, r²SCAN's split-off energies were typically 5% under the measured ones (in Carrier and Wei, arXiv:cond-mat/0403409), while its gaps are usually too narrow, and its spin splittings have had only one test against measurement (Sakano et al., arXiv:1205.3005)."}, "notes": ["The bands, and so the gap, were made self-consistent with spin–orbit coupling, with no atom moved.", "The crystal has an inversion, which with time reversal keeps every level twofold, so no band's spins are split.", "Coordinates of k are in the reciprocal axes of the conventional cell.", "The remaining notes are on the crystal's structure and ground state.", "In an intermetallic compound, boride, carbide or silicide of a transition metal, the gap in r²SCAN can be too wide as well as too narrow."], "structure": {"origin_choice": 2, "cell": {"a": 6.934, "b": 12.561, "c": 5.884}, "sites": [["Rb", "2a", 0.25, 0.25, 0.0596], ["Rb", "4e", 0.25, 0.0145, 0.6607], ["Cu", "2b", 0.25, 0.75, 0.8078], ["Ge", "4e", 0.25, 0.6441, 0.1608], ["Ge", "4f", 0.5589, 0.25, 0.547]], "relaxed_in": "r²SCAN", "starting_structure": "a calculated one from the Alexandria database"}, "values": {"r²SCAN_gap_without_the_coupling_eV": 1.15, "r²SCAN_gap_with_the_coupling_eV": 1.16, "valence_top_at": "near k = (0.49, 0.02, 0.5)", "conduction_bottom_at": "zone-boundary point k = (0.5, 0.5, 0)", "valence_spin_splitting_meV": 0, "valence_spin_splitting_coefficient_α_eV_Å": 0, "conduction_spin_splitting_meV": 0, "conduction_spin_splitting_coefficient_α_eV_Å": 0}, "ground_state": {"method": "r²SCAN", "program": "dft", "energy_above_hull_meV_per_atom": 0, "magnetic_order": "none"}, "notes_on_the_results": {"notes": ["Without the coupling, neither edge is a threefold level that lies clear of the other bands, so no split-off energy is given."]}, "run_times": {"this_property": ["r²SCAN+SOC single point with band energies (16 atoms, 16 k-points, with a search for the band edges over many further k-points): 58 s on 16 vCPUs (Intel Xeon)."]}}